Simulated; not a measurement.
{"formula": "LaOS", "space_group": "Cmce", "property": "surface energy and band edges", "of": {"face": "(1 0 0)", "termination": "half a plane of S, with La at 2.14 Å beneath it as cut"}, "method": {"name": "r²SCAN on a slab, with HSE06 for the band edges that are marked so", "program": "dft", "known_error": "In our tests on ten faces, ionisation energies were on average 0.4 eV off in HSE06 and 0.8 in r²SCAN, and up to 1.1 and 1.7 too low (MgO), and seven faces' affinities 0.3 and 0.4 eV off on average, and up to 0.9 and 1.2; the surface energy is untested."}, "notes": ["The cut leaves half of one plane on each side, and a face that ends in a whole plane can have very different values.", "The cut breaks 22.6 La–S (3.18 Å) bonds per nm², for the two new faces together.", "The slab is bare and stoichiometric. A learned potential (PET-OMat) chose its cut and starting positions, from which r²SCAN relaxed it, with its middle held. A reconstruction may have been missed.", "The remaining notes are on the crystal's structure and ground state.", "The gap in r²SCAN is typically 20 to 30% too narrow, by our tests."], "caution": "Some of these results are doubtful; see the notes after them.", "structure": {"cell": {"a": 13.271, "b": 5.95, "c": 5.945}, "sites": [["La", "8d", 0.1612, 0, 0], ["O", "8e", 0.25, 0.2442, 0.25], ["S", "8f", 0, 0.1247, 0.625]], "relaxed_in": "r²SCAN", "starting_structure": "a measured one from the Crystallography Open Database", "slab": {"atoms": 36, "thickness_A": 19.9, "surface_cell": {"a": 5.95, "b": 5.95, "gamma": 90.0}}}, "values": {"surface_energy_J_per_m2": 0.67, "ionisation_energy_eV": 5.55, "electron_affinity_eV": 3.72, "ionisation_energy_hse06_eV": 5.91, "electron_affinity_hse06_eV": 3.41, "gap_at_face_eV": 1.83, "tensile_surface_stress_averaged_over_directions_N_per_m": 0.7, "outer_atoms_move_out_from_slab_middle_A": {"S": {"least": -0.83, "greatest": 0.02}}}, "ground_state": {"method": "r²SCAN", "program": "dft", "energy_above_hull_meV_per_atom": 0, "magnetic_order": "none"}, "notes_on_the_results": {"notes": ["Relaxing moves S atoms by up to 1.5 Å, so the values are of a face that has rearranged, and may no longer end as it was cut."]}, "run_times": {"this_property": ["The learned potential PET-OMat, first guess at the structure, which DFT may not use (12 atoms): 12 s on 4 vCPUs (AMD EPYC).", "The learned potential PET-OMat, screening and relaxations of candidate slabs, 3 runs (at most 128 atoms): from 39 s (1 face) to 6.6 min (14 faces) on 16 vCPUs, summing to 8.8 min.", "r²SCAN relaxation in a fixed cell, 2 runs (cell with vacuum): 33 s (24 atoms, 9 k-points, 6 steps) and 2.1 min (48 atoms, 4 k-points, 10 steps) on 4 vCPUs.", "r²SCAN single point, 4 runs: from 6 s (12 atoms, 72 k-points) to 47 s (48 atoms, 9 k-points, cell with vacuum) on 4 vCPUs, summing to 87 s.", "r²SCAN relaxation in a fixed cell, 4 runs (cell with vacuum): from 15 s (36 atoms, 9 k-points, 4 steps) to 39 s (72 atoms, 4 k-points, 6 steps) on 16 vCPUs (AMD EPYC), summing to 92 s.", "r²SCAN single point, 4 runs (cell with vacuum): from 12 s (48 atoms, 4 k-points) to 27 s (72 atoms, 9 k-points) on 16 vCPUs (AMD EPYC), summing to 73 s.", "r²SCAN single point, 4 runs: from 10 s (12 atoms, 60 k-points) to 36 s (24 atoms, 12 k-points, cell with vacuum) on 4 vCPUs (AMD EPYC), summing to 89 s.", "r²SCAN single point with band energies, 3 runs (cell with vacuum): from 38 s (36 atoms, 12 k-points, bands at 22 k-points) to 67 s (72 atoms, 9 k-points, bands at 17 k-points) on 16 vCPUs (AMD EPYC), summing to 2.8 min.", "r²SCAN single point with band energies (12 atoms, 36 k-points, bands at 1 k-point): 7 s on 4 vCPUs (AMD EPYC).", "HSE06 single point with band energies (12 atoms, 36 k-points, bands at 2 k-points): 14 s on 16 vCPUs (AMD EPYC).", "HSE06 single point, 3 runs (cell with vacuum): from 33 s (24 atoms, 9 k-points) to 55 s (48 atoms, 4 k-points) on 16 vCPUs (AMD EPYC), summing to 2.1 min.", "Together these used 4.8 vCPU-hours.", "These runs were for 3 cuts of its faces together."]}}